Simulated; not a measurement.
{"formula": "GaVO4", "space_group": "Cmcm", "property": "point defect", "of": {"defect": "Mg on Ga's site"}, "method": {"name": "DD-RSH-CAM supercell at one k-point, with the atoms held where r²SCAN left them after a search in PBEsol, and corrected for its size", "program": "VASP 6.6.1, with our DFT code for the band gap and the permittivities, and pydefect 0.10.1 for the correction", "known_error": "Four deep acceptors' levels were 0.4 to 1.2 eV deeper than measured."}, "notes": ["Charges from +1 to −1 were calculated, in a supercell of 96 atoms whose images lie 11.2 Å apart. There, at one mean-value k-point, away from Γ, VASP relaxed seven defect structures with PBEsol, and then, with r²SCAN, the best at each charge that the defect held. A relaxation stops, often at its first step in the second functional, once it is predicted to gain under 4 meV more in the first or 8 meV in the second, and that gain is counted. One that runs out of steps may have up to 50 meV left. The size correction (after Kumagai and Oba) uses a static permittivity of 8.9 to 12.8 by axis.", "VASP then ran DD-RSH-CAM on three of the defect's structures and on the perfect cell, with the atoms held. Those are the states that were stable in r²SCAN or might become so, and the hybrid hasn't tested any other charge. The valence-band top is the perfect cell's highest level, moved by r²SCAN's step from its k-point to the true top, and the gap of 6.3 eV is DD-RSH-CAM's by our DFT code. DD-RSH-CAM's share of exact exchange falls from 100% at short range to 24% at long range, which is the inverse of the crystal's electronic permittivity, and is half way between at 0.3 Å. Where a band edge is made of d levels whose shell isn't full, DD-RSH-CAM's gap can be far too wide: by 1 to 3 eV in the monoxides from MnO to NiO (Liu et al., 2020, J. Phys.: Condens. Matter 32, 015502). In our tests it is 0.7 eV too wide in TiO₂, whose shell is empty, and in LiCoO₂, whose cobalt has no moment, it is 6.5 eV where HSE06 gives 4.2.", "This Mg has no valence electron left to give once the defect's charge is −1, so at +1 the further holes are on the host's atoms, some of which may have formed a new bond. Only the nearest neighbours are listed, so longer bonds may be left out.", "The remaining notes are on the crystal's structure and ground state.", "In our tests on thirteen oxides of pentavalent V, the gap in r²SCAN was from 13% narrower than the measured one to 30% wider, and more often wider."], "caution": "Some of these results are doubtful; see the notes after them.", "values": {"host_band_gap_eV": 6.31, "stable_charges": [1, 0, -1], "further_charges_may_be_stable": true, "transition_levels": [{"charges": "+1/0", "above_valence_band_eV": 1.01, "below_conduction_band_eV": 5.31}, {"charges": "0/-1", "above_valence_band_eV": 1.68, "below_conduction_band_eV": 4.64}]}, "structure": {"cell": {"a": 5.576, "b": 8.194, "c": 6.017}, "sites": [["Ga", "4a", 0, 0, 0], ["V", "4c", 0, 0.3579, 0.25], ["O", "8f", 0, 0.238, 0.0297], ["O", "8g", 0.2338, 0.9794, 0.25]], "relaxed_in": "r²SCAN", "starting_structure": "a calculated one from the Alexandria database"}, "ground_state": {"method": "r²SCAN", "program": "our DFT code", "energy_above_hull_meV_per_atom": 0, "magnetic_order": "none"}, "notes_on_the_results": {"notes": ["As the Fermi level rises through the gap, the defect's charge goes from +1 to 0, then −1. (+1/0) lies 1.01 eV above the valence-band top and 5.31 eV below the conduction-band bottom. (0/−1) lies 1.68 eV above the valence-band top and 4.64 eV below the conduction-band bottom.", "Counting from the valence-band top, the study from r²SCAN's energies, in HSE06's gap of 4.8 eV, has (0/−1) at 0.69 eV. That puts (0/−1) 4.07 eV below HSE06's conduction-band bottom. That study's energy at a charge of 0 isn't plain r²SCAN's, whose self-interaction tends to spread a carrier. The trapped hole's energy is taken from its orbital, as calculated in the same structure without that carrier.", "At a charge of −1, it has 6 O at 2.03 to 2.07 Å, where Ga had 6 O at 1.96 to 2.00 Å. At a charge of 0, with one unpaired electron and 64% of the atoms' spin on one O, it has 6 O at 2.00 to 2.11 Å, where Ga had 6 O at 1.96 to 2.00 Å. At a charge of +1, it has 6 O at 1.95 to 2.24 Å, where Ga had 6 O at 1.96 to 2.00 Å, and lies 0.5 Å off the site, and one O atom has moved 0.9 Å off its site.", "At a charge of 0, DD-RSH-CAM leaves a force of 2.9 eV/Å, net of any in the perfect cell, on an atom, so that state might gain up to some tenths of an eV by relaxing. With self-interaction taken out, the study in r²SCAN traps a hole 0.69 eV from the valence-band top, at a charge of 0. Methods can differ by half an eV or more on such a carrier, even on one structure.", "No starting structure put a second hole into the first one's distortion, so a state with two may lie lower than any here, which would deepen its level or add one.", "In the study in r²SCAN, the last hole at a charge of +1 is bound hardly more deeply, if at all, than one that traps itself in the perfect crystal, which gains 0.16 eV with its self-interaction avoided. So it may belong or pass to the host, and that charge may not be stable."]}, "run_times": {"this_property": ["Our DFT code, r²SCAN DFPT permittivity and Born charges with their ground state (12 atoms, 60 k-points, further k-points of its own for the field's response): 5 s on 16 vCPUs (AMD EPYC).", "Our DFT code, RPA@r²SCAN dielectric matrix at one q-point with its ground state (12 atoms, 4 k-points, 1,234 empty bands, 150 eV screening cutoff): 16 s on 16 vCPUs (AMD EPYC).", "Our DFT code, DD-RSH-CAM single point (12 atoms, 45 k-points): 28 s on 16 vCPUs (AMD EPYC).", "Our DFT code, DD-RSH-CAM's screened stand-in single point with band energies (12 atoms, 45 k-points, bands at 3 k-points): 46 s on 16 vCPUs (AMD EPYC).", "Our DFT code, r²SCAN single point (12 atoms, 60 k-points): 12 s on 4 vCPUs (Intel Xeon).", "Our DFT code, HSE06 single point with band energies (12 atoms, 45 k-points, bands at 3 k-points): 28 s on 16 vCPUs (AMD EPYC).", "Our DFT code, r²SCAN single point with band energies (12 atoms, 180 k-points, bands at 4 k-points): 15 s on 4 vCPUs (Intel Xeon).", "Our DFT code, r²SCAN DFPT Γ-point phonons, permittivity and Born charges with their ground state (12 atoms, 60 k-points, further k-points of its own for the field's response): 12 s on 16 vCPUs (AMD EPYC).", "pydefect, finite-size charge corrections, 13 runs: 2 to 5 s each on 4 vCPUs, summing to 38 s.", "Its runs, timed or not, include those on the perfect crystal, and the semilocal search for the defect's structures."]}}